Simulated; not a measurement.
{"formula": "C10H2F6", "space_group": "P2_1/c", "property": "electric field gradients and quadrupole couplings", "method": {"name": "r²SCAN+rVV10", "program": "dft", "known_error": "In our tests on 74 crystals, 83 quadrupole couplings of various elements lay typically 10% from the measured ones, and within 25% four times in five, though small ones can be far off."}, "notes": ["The gradients are for atoms at rest. Vzz is the tensor's principal value of largest size. A coupling is the size of eQVzz/h, for the isotope's tabulated quadrupole moment Q (Stone, IAEA, INDC(NDS)-0833, 2021). A site's number counts its element's sites in the structure's order.", "Our tests had no ²H. Where water or a CH₃, NH₃ or NH₄ group turns, a measured coupling is an average, and can be far smaller.", "The remaining notes are on the crystal's structure and ground state.", "In a crystal of molecules, the gap in r²SCAN+rVV10 was typically 35 to 45% narrower than by G₀W₀ in our tests."], "caution": "Some of these results are doubtful; see the notes after them.", "values": {"sites": {"C1": {"Vzz_1e21_V_per_m2": 4.21, "asymmetry": 0.49}, "C2": {"Vzz_1e21_V_per_m2": 1.82, "asymmetry": 0.34}, "C3": {"Vzz_1e21_V_per_m2": 3.9, "asymmetry": 0.82}, "C4": {"Vzz_1e21_V_per_m2": 1.08, "asymmetry": 0.28}, "C5": {"Vzz_1e21_V_per_m2": 4.02, "asymmetry": 0.83}, "C6": {"Vzz_1e21_V_per_m2": 3.93, "asymmetry": 0.88}, "C7": {"Vzz_1e21_V_per_m2": 1.08, "asymmetry": 0.21}, "C8": {"Vzz_1e21_V_per_m2": 1.85, "asymmetry": 0.34}, "C9": {"Vzz_1e21_V_per_m2": 4.27, "asymmetry": 0.48}, "C10": {"Vzz_1e21_V_per_m2": 3.91, "asymmetry": 0.84}, "H1": {"Vzz_1e21_V_per_m2": 2.86, "asymmetry": 0.08, "Vzz_axis": "towards a neighbouring C", "isotope": "2H", "quadrupole_coupling_size_MHz": 0.198, "highest_NQR_line_MHz": 0.152}, "H2": {"Vzz_1e21_V_per_m2": 2.85, "asymmetry": 0.07, "Vzz_axis": "towards a neighbouring C", "isotope": "2H", "quadrupole_coupling_size_MHz": 0.197, "highest_NQR_line_MHz": 0.151}, "F1": {"Vzz_1e21_V_per_m2": 28.9, "asymmetry": 0.17}, "F2": {"Vzz_1e21_V_per_m2": 28.2, "asymmetry": 0.19}, "F3": {"Vzz_1e21_V_per_m2": 28.4, "asymmetry": 0.18}, "F4": {"Vzz_1e21_V_per_m2": 28.0, "asymmetry": 0.19}, "F5": {"Vzz_1e21_V_per_m2": 28.3, "asymmetry": 0.19}, "F6": {"Vzz_1e21_V_per_m2": 28.8, "asymmetry": 0.16}}}, "structure": {"cell": {"a": 7.642, "b": 13.367, "c": 7.687, "beta": 105.3}, "sites": [["C", "4e", 0.007, 0.1703, 0.341], ["C", "4e", 0.0245, 0.1506, 0.885], ["C", "4e", 0.0611, 0.7356, 0.7041], ["C", "4e", 0.167, 0.1558, 0.4806], ["C", "4e", 0.1802, 0.1633, 0.0193], ["C", "4e", 0.2444, 0.0613, 0.5352], ["C", "4e", 0.2575, 0.2421, 0.5747], ["C", "4e", 0.3947, 0.0482, 0.6761], ["C", "4e", 0.4141, 0.2273, 0.7177], ["C", "4e", 0.4777, 0.1329, 0.7678], ["H", "4e", 0.0318, 0.577, 0.6513], ["H", "4e", 0.4474, 0.5257, 0.2165], ["F", "4e", 0.0803, 0.5926, 0.2528], ["F", "4e", 0.1675, 0.5203, 0.9451], ["F", "4e", 0.2112, 0.725, 0.8385], ["F", "4e", 0.2608, 0.0811, 0.1054], ["F", "4e", 0.3778, 0.6221, 0.5914], ["F", "4e", 0.5032, 0.1949, 0.3102]], "relaxed_in": "r²SCAN+rVV10", "starting_structure": "a measured one from the Crystallography Open Database"}, "ground_state": {"method": "r²SCAN+rVV10", "program": "dft", "energy_above_hull_meV_per_atom": 301, "magnetic_order": "none"}, "notes_on_the_results": {"notes": ["Where the asymmetry is near 1, Vzz's sign and axis say little.", "The remaining notes are on the crystal's structure and ground state.", "Its volume ends 6% smaller than in the measured structure from which it began. The calculation leaves out thermal and zero-point expansion."]}, "run_times": {"this_property": ["r²SCAN+rVV10 single point with electric field gradients (72 atoms, 48 k-points): 46 s on 16 vCPUs (Intel Xeon)."]}}